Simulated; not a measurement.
{"material": "amorphous SiO₂/largely crystalline HfO₂ with an oxide layer of 50% Ta and 50% Y", "family": "dipole layers between amorphous silica and largely crystalline hafnia", "design": {"dopant": "Y", "codopant": "Ta", "share": 50}, "added_cations_1e14_per_cm2": {"Ta": 3.63, "Y": 3.63}, "method": "Learned potentials made this structure. NEP89 quenched the two films, and PET-MAD relaxed them, and then, with every mass set to 25 u, melted the middle of the stack at 5000 K, held it at 3200 K for 4.5 ps, cooled it to 1400 K in 9 ps and then to 100 K, and relaxed it. r²SCAN at 500 eV (PAW, Γ point, dipole correction) then relaxed it for up to 12 steps, towards 0.12 eV/Å. Atoms tagged 0 stayed where the potentials put them, and those tagged 2 moved as one body. The undoped stacks' and crystalline oxides' values were calculated beforehand in the DFT code, with the same PAW files. A threshold shift is the vacuum step of a blank, which is the same stack with a layer of HfO₂, less this stack's.", "check_against_measurements": "This method missed its check: for six elements, differences between mean shifts were 0.32 V off, where 0.25 was allowed and predicting no change gives 0.44. That supports a large change's direction, and not its size. The other quantities are unchecked. Measured with Y alone, in other stacks: −0.14 V for 0.1 nm of its oxide, and −0.22 V for 0.7 nm (Zheng et al., IEEE Transactions on Electron Devices, 2022).", "limits": "There is no silicon channel, gate metal or fixed charge, and the layer was put at the interface by hand. The potentials have no explicit long-range electrostatics. PET-MAD's energies favour large dipoles more than r²SCAN's do, so it probably exaggerates differences between layers. The slab's free faces can set its gap. The melt's height is fixed by an assumed volume for each oxide, which the added thickness mostly repeats.", "note": "This is one small glass. Its step scatters from glass to glass by 0.6 to 1.2 V, depending on the layer, so only the mean of many is a prediction. A state's shares are as the DFT code divides it among the atoms, and another division would give other shares.", "zero_of_the_shifts": "The blank only adds HfO₂ to HfO₂, which should shift nothing, yet its vacuum step lies 0.26 ± 0.05 V from that of the stack with no layer, for an unknown cause. So the zero of these shifts is unsure by about that much, and those from the blank were mostly more negative than the measured ones. This layer's mean shift is negative from the blank and positive from the stack with no layer, so the calculation doesn't show which way it moves a threshold.", "threshold_shift_of_all_cells_V": {"mean": -0.255, "standard_error": 0.076, "cells": 125, "mean_from_the_stack_with_no_layer": 0.014}, "r2SCAN": {"vacuum_step_hafnia_less_silica_eV": -1.34, "slab_gap_eV": 3.397, "highest_filled_state_shares": {"O": 0.94, "Si": 0.03, "Hf": 0.02, "Y": 0.02, "Ta": 0.0}, "lowest_empty_state_shares": {"O": 0.37, "Si": 0.01, "Hf": 0.04, "Y": 0.01, "Ta": 0.57}, "threshold_shift_V": 0.572, "largest_force_left_eV_per_angstrom": 0.088, "dopants": {"Ta": {"effective_coordination_number": 4.52, "oxygen_bond_angstrom": 1.913, "share_of_its_oxygens_on_Si": 0.27, "share_of_its_oxygens_on_Hf": 0.33}, "Y": {"effective_coordination_number": 5.3, "oxygen_bond_angstrom": 2.241, "share_of_its_oxygens_on_Si": 0.27, "share_of_its_oxygens_on_Hf": 0.55}}, "Si_O_Si_bridges": 42, "oxygens_on_one_Si": 12, "O_O_bonds": 0}, "structure_from_the_learned_potentials": {"cell_angstrom": [10.5, 10.5, 30.0], "elements": "O Si Si O O Si Si O O Si O O O O O O Si Si O O O O O Si O O O O O Si O O Si Si Si O O O O O Si O Si O O Si O Si O O O O O O Si Si Si O Si O Si O O O O O Si Si Si O O O O O Hf O O O O O Hf O Hf O Hf O O O O Hf O O O O O Hf O Hf Hf O Hf O O Hf Hf O O O O Hf O O Hf O O Hf Hf O Hf Hf O Hf Hf O O O Hf O O O O Hf O Hf O O Hf Hf O O O O O O O O Y O O O Y O O Y Ta O Ta O O O O O Ta O O Ta O Y", "tags": "100010010110110111110011000011111010011100101100100110011100101100100111222212212121221211222221122221211212112212211212111111212112211222111111111111111111111111111111", "positions_angstrom": [[0.761, 3.604, 10.878], [0.858, 0.258, 6.801], [0.683, 7.931, 6.453], [0.767, 7.976, 8.083], [7.073, 3.489, 13.055], [5.648, 7.048, 6.708], [1.409, 3.101, 6.866], [1.243, 8.355, 17.336], [6.904, 7.275, 5.655], [3.715, 1.29, 11.854], [3.043, 0.756, 13.253], [8.52, 2.298, 8.328], [2.562, 9.941, 15.503], [4.602, 0.179, 11.116], [2.857, 6.079, 8.173], [3.452, 1.87, 15.729], [1.568, 8.674, 15.845], [5.45, 3.745, 12.995], [8.966, 7.891, 11.477], [2.301, 8.508, 9.783], [10.346, 3.455, 6.608], [1.143, 9.414, 5.919], [4.684, 2.517, 12.257], [10.068, 9.039, 11.728], [4.306, 6.373, 6.052], [8.108, 4.556, 7.107], [7.948, 8.412, 7.74], [8.141, 2.042, 5.855], [6.747, 9.943, 12.351], [7.708, 2.603, 9.745], [1.839, 4.114, 15.372], [3.039, 4.102, 10.409], [5.128, 6.58, 11.629], [8.178, 8.204, 6.119], [6.218, 10.486, 10.955], [1.36, 10.481, 8.324], [1.685, 6.778, 5.925], [2.514, 1.574, 10.769], [6.417, 9.402, 9.739], [0.889, 8.557, 12.416], [8.206, 0.493, 6.409], [6.148, 6.028, 7.856], [8.497, 3.872, 12.362], [6.993, 0.261, 7.504], [5.188, 5.047, 12.081], [2.597, 0.881, 14.81], [1.627, 2.932, 8.453], [8.802, 3.104, 6.932], [10.29, 9.618, 10.218], [5.395, 8.51, 7.437], [6.852, 3.969, 9.358], [8.656, 2.971, 11.022], [4.105, 6.788, 10.396], [9.749, 0.4, 6.923], [2.838, 5.842, 6.579], [1.991, 2.901, 10.013], [8.138, 6.612, 10.965], [9.535, 10.302, 12.689], [6.639, 9.308, 8.172], [1.596, 1.596, 6.233], [1.809, 4.809, 11.283], [2.412, 4.269, 6.293], [4.621, 7.52, 12.861], [6.826, 1.366, 10.276], [9.667, 7.594, 5.93], [8.064, 9.692, 5.414], [2.705, 6.926, 9.583], [0.899, 9.18, 9.174], [7.376, 5.182, 8.424], [8.298, 6.122, 9.415], [1.541, 6.235, 10.519], [2.021, 5.129, 12.808], [4.592, 6.525, 22.775], [4.262, 8.275, 24.586], [3.113, 10.025, 24.16], [7.07, 4.775, 24.539], [8.53, 6.033, 18.483], [9.515, 8.278, 24.583], [7.113, 10.029, 22.58], [0.69, 2.98, 18.979], [0.449, 1.276, 23.053], [7.413, 4.207, 16.442], [5.706, 4.775, 23.061], [8.421, 8.324, 20.263], [3.116, 3.025, 24.157], [1.818, 4.781, 24.536], [0.953, 1.443, 14.742], [7.119, 6.519, 22.578], [8.992, 1.913, 15.165], [7.284, 9.982, 20.555], [4.589, 3.025, 22.766], [4.588, 10.028, 22.775], [9.84, 6.529, 22.77], [1.817, 1.276, 24.526], [9.514, 4.781, 24.586], [2.074, 10.014, 20.405], [5.667, 9.27, 16.093], [8.369, 6.526, 24.163], [5.704, 1.278, 23.064], [9.512, 1.271, 24.581], [8.367, 3.026, 24.168], [6.538, 1.455, 16.874], [1.864, 3.029, 22.573], [2.053, 3.028, 20.502], [4.68, 4.868, 19.064], [7.119, 3.026, 22.581], [5.015, 5.244, 16.993], [9.84, 3.03, 22.777], [0.699, 1.308, 20.981], [10.026, 1.309, 19.211], [9.833, 10.026, 22.765], [7.073, 8.275, 24.531], [9.962, 4.686, 19.196], [1.864, 10.023, 22.572], [1.868, 6.525, 22.573], [7.248, 3.007, 20.465], [7.42, 6.49, 20.374], [4.258, 1.28, 24.585], [3.728, 3.851, 16.071], [3.116, 6.524, 24.161], [3.218, 4.671, 20.507], [4.579, 8.275, 19.365], [2.026, 6.536, 20.441], [3.168, 1.4, 20.344], [0.674, 4.746, 20.945], [3.243, 8.293, 20.835], [0.454, 4.78, 23.058], [0.694, 6.226, 18.922], [1.82, 8.278, 24.53], [8.523, 4.719, 20.658], [0.76, 8.213, 20.826], [8.367, 10.025, 24.162], [7.07, 1.28, 24.54], [6.934, 6.123, 16.897], [5.94, 8.306, 20.93], [4.26, 4.771, 24.58], [0.453, 8.279, 23.055], [5.702, 8.277, 23.061], [6.612, 7.048, 11.254], [5.985, 1.252, 20.876], [5.974, 4.89, 20.861], [8.486, 1.136, 20.475], [6.237, 9.938, 18.771], [0.121, 9.31, 15.207], [7.941, 9.958, 15.044], [6.06, 6.684, 18.837], [4.679, 1.354, 18.739], [4.87, 3.951, 14.472], [5.963, 3.193, 18.997], [0.563, 10.157, 19.053], [10.075, 8.118, 18.614], [8.897, 0.652, 17.557], [8.591, 2.993, 18.71], [2.384, 7.231, 13.007], [8.077, 2.548, 16.847], [3.568, 3.344, 18.104], [9.576, 0.136, 14.515], [3.497, 6.634, 18.96], [2.081, 7.417, 15.029], [9.736, 3.752, 13.459], [8.093, 8.367, 17.355], [9.974, 3.697, 16.629], [7.141, 9.9, 16.964], [6.973, 6.902, 15.159], [8.556, 5.423, 11.958], [0.225, 3.292, 15.011], [3.532, 9.885, 18.862], [6.252, 8.59, 14.022]]}, "structure_after_r2SCAN": {"cell_angstrom": [10.5, 10.5, 30.0], "elements": "O Si Si O O Si Si O O Si O O O O O O Si Si O O O O O Si O O O O O Si O O Si Si Si O O O O O Si O Si O O Si O Si O O O O O O Si Si Si O Si O Si O O O O O Si Si Si O O O O O Hf O O O O O Hf O Hf O Hf O O O O Hf O O O O O Hf O Hf Hf O Hf O O Hf Hf O O O O Hf O O Hf O O Hf Hf O Hf Hf O Hf Hf O O O Hf O O O O Hf O Hf O O Hf Hf O O O O O O O O Y O O O Y O O Y Ta O Ta O O O O O Ta O O Ta O Y", "tags": "100010010110110111110011000011111010011100101100100110011100101100100111222212212121221211222221122221211212112212211212111111212112211222111111111111111111111111111111", "positions_angstrom": [[0.709, 3.58, 10.852], [0.858, 0.258, 6.801], [0.683, 7.931, 6.453], [0.767, 7.976, 8.083], [6.971, 3.394, 13.013], [5.648, 7.048, 6.708], [1.409, 3.101, 6.866], [1.068, 8.22, 17.268], [6.904, 7.275, 5.655], [3.618, 1.205, 11.825], [2.919, 0.706, 13.224], [8.52, 2.298, 8.328], [2.381, 9.847, 15.458], [4.509, 0.089, 11.09], [2.857, 6.079, 8.173], [3.306, 1.745, 15.717], [1.396, 8.567, 15.784], [5.353, 3.659, 12.906], [8.911, 7.854, 11.493], [2.279, 8.502, 9.811], [10.346, 3.455, 6.608], [1.143, 9.414, 5.919], [4.612, 2.424, 12.167], [10.0, 9.028, 11.682], [4.306, 6.373, 6.052], [8.108, 4.556, 7.107], [7.948, 8.412, 7.74], [8.141, 2.042, 5.855], [6.713, 10.003, 12.289], [7.661, 2.58, 9.716], [1.643, 4.041, 15.256], [2.994, 4.062, 10.418], [5.064, 6.502, 11.574], [8.178, 8.204, 6.119], [6.138, 10.504, 10.905], [1.36, 10.481, 8.324], [1.685, 6.778, 5.925], [2.434, 1.517, 10.737], [6.397, 9.396, 9.73], [0.83, 8.577, 12.368], [8.206, 0.493, 6.409], [6.148, 6.028, 7.856], [8.377, 3.82, 12.316], [6.993, 0.261, 7.504], [5.168, 4.965, 11.982], [2.43, 0.788, 14.775], [1.627, 2.932, 8.453], [8.802, 3.104, 6.932], [10.23, 9.586, 10.167], [5.395, 8.51, 7.437], [6.852, 3.969, 9.358], [8.604, 2.898, 11.006], [4.063, 6.733, 10.343], [9.749, 0.4, 6.923], [2.838, 5.842, 6.579], [1.947, 2.869, 10.013], [8.068, 6.597, 10.953], [9.449, 10.292, 12.618], [6.639, 9.308, 8.172], [1.596, 1.596, 6.233], [1.752, 4.792, 11.246], [2.412, 4.269, 6.293], [4.528, 7.425, 12.8], [6.695, 1.39, 10.204], [9.667, 7.594, 5.93], [8.064, 9.692, 5.414], [2.657, 6.918, 9.565], [0.899, 9.18, 9.174], [7.376, 5.182, 8.424], [8.286, 6.133, 9.407], [1.479, 6.206, 10.461], [1.978, 5.135, 12.759], [4.217, 6.406, 22.503], [3.886, 8.155, 24.314], [2.738, 9.906, 23.888], [6.695, 4.656, 24.268], [8.196, 5.921, 18.238], [9.14, 8.158, 24.311], [6.738, 9.909, 22.308], [0.357, 2.84, 18.715], [0.074, 1.156, 22.782], [7.121, 4.117, 16.202], [5.331, 4.655, 22.79], [8.063, 8.207, 20.023], [2.741, 2.905, 23.886], [1.443, 4.661, 24.264], [0.797, 1.36, 14.736], [6.744, 6.4, 22.306], [8.824, 1.859, 15.01], [6.916, 9.858, 20.297], [4.214, 2.906, 22.495], [4.212, 9.908, 22.504], [9.465, 6.409, 22.498], [1.442, 1.156, 24.254], [9.139, 4.661, 24.314], [1.727, 9.902, 20.132], [5.462, 9.183, 15.775], [7.994, 6.406, 23.891], [5.329, 1.158, 22.793], [9.137, 1.152, 24.31], [7.992, 2.907, 23.896], [6.254, 1.359, 16.614], [1.489, 2.91, 22.302], [1.717, 2.925, 20.234], [4.35, 4.769, 18.873], [6.744, 2.906, 22.31], [4.733, 5.155, 16.804], [9.465, 2.91, 22.506], [0.349, 1.197, 20.717], [9.687, 1.19, 18.979], [9.458, 9.906, 22.493], [6.698, 8.156, 24.26], [9.623, 4.553, 18.909], [1.489, 9.903, 22.301], [1.493, 6.405, 22.302], [6.901, 2.868, 20.203], [7.088, 6.373, 20.134], [3.883, 1.16, 24.314], [3.513, 3.763, 15.916], [2.741, 6.405, 23.889], [2.873, 4.575, 20.308], [4.222, 8.159, 19.1], [1.672, 6.412, 20.175], [2.81, 1.283, 20.074], [0.315, 4.611, 20.668], [2.875, 8.181, 20.558], [0.08, 4.66, 22.787], [0.348, 6.088, 18.66], [1.445, 8.158, 24.258], [8.169, 4.588, 20.386], [0.391, 8.086, 20.551], [7.992, 9.905, 23.89], [6.695, 1.16, 24.269], [6.659, 6.034, 16.691], [5.564, 8.212, 20.671], [3.885, 4.652, 24.309], [0.078, 8.159, 22.783], [5.327, 8.157, 22.79], [6.541, 7.05, 11.24], [5.618, 1.13, 20.602], [5.624, 4.775, 20.606], [8.127, 0.998, 20.218], [5.899, 9.841, 18.497], [-0.046, 9.192, 15.134], [7.799, 9.868, 14.888], [5.736, 6.607, 18.61], [4.313, 1.244, 18.466], [4.685, 3.849, 14.343], [5.637, 3.077, 18.732], [0.209, 10.044, 18.799], [9.756, 7.995, 18.392], [8.61, 0.537, 17.287], [8.248, 2.85, 18.473], [2.31, 7.233, 12.954], [7.767, 2.461, 16.608], [3.219, 3.28, 17.948], [9.449, 0.059, 14.45], [3.162, 6.502, 18.718], [1.954, 7.33, 14.966], [9.634, 3.727, 13.378], [7.791, 8.265, 17.155], [9.697, 3.699, 16.516], [6.877, 9.814, 16.744], [6.817, 6.77, 14.954], [8.406, 5.374, 11.928], [0.022, 3.224, 14.953], [3.196, 9.781, 18.601], [6.214, 8.492, 13.802]]}, "run_times": ["melt and quench of 2 cells with the learned potential PET-MAD, 64 runs (168 atoms): 2,266 to 6,217 s each on 4 vCPUs (AMD EPYC, Intel Xeon).", "r²SCAN relaxation, 128 runs (168 atoms): 132 to 744 s each on 16 vCPUs (AMD EPYC, Intel Xeon).", "HSE06 single point, 4 runs (168 atoms): 416 to 631 s each on 16 vCPUs (AMD EPYC)."]}